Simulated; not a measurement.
{"property": "capture of carriers at a defect's level", "host": "4H-SiC", "formula": "SiC", "space_group": "P6_3mc", "defect": "Ca on a site of Si", "symbol": "Ca_Si", "level": "(+1/0)", "lies_on": "the quasi-cubic site of Si", "series": ["Capture at the levels of Ca_Si in 4H-SiC", "Capture at the (+1/0) level of Ca_Si in 4H-SiC, alone and with a neighbouring defect", "Capture at the (+1/0) level of defects on a site of Si in 4H-SiC", "Capture at the (+1/0) level of Ca on a group-IV site, in several hosts"], "method": "Every value is calculated by DFT, and not measured, in our plane-wave PAW DFT code. Each is under its method's name: the screened hybrid HSE06; DD-r²SCAN, which is r²SCAN with a share of 1/ε∞ = 0.151 of unscreened exact exchange; the middle-range hybrid HISS; or plain r²SCAN, whose gap is too narrow. The cell has 160 sites, on r²SCAN's lattice, with a shifted 2×2×2 k-mesh and smooth cutoffs centred on 390 eV (HSE06, DD-r²SCAN, HISS and r²SCAN). Each charge's start came from a search of many sites, shapes and spins in r²SCAN and HSE06. HSE06 relaxed those starts. To find two states that a downhill path joins, one charge's structure is then given the other charge and relaxed. Each method relaxed both states at those spins, and followed each along the line through the minima, with closed shells kept unpolarised. Lower electronic states were searched for at both minima's structures, and not at the other points. The points take a looser SCF tolerance than the default, which moved a test's energy by under 0.2 meV. Where the carrier leaves its orbital on the defect, the difference of the two curves is extended as a straight line. Levels have Kumagai and Oba's correction (Phys. Rev. B 89, 195205), and count from that method's own band edges. The ions beyond the cell are added, as a second vibration that a point charge displaces, to the relaxation energies, Huang–Rhys factors, light, barriers and cross-sections. Cross-sections follow Alkauskas, Yan and Van de Walle (Phys. Rev. B 90, 075202), on each method's anharmonic curves. All take HSE06's electron–phonon coupling with the bands within 26 meV of the edge, uncorrected for the cell's charge, and a point charge's Sommerfeld factor at HSE06's harmonic mean mass. That analysis is by our own code. There is no spin–orbit coupling, dispersion term, vibrational entropy or narrowing of the gap by vibrations.", "lab_check": {"result": "This kind missed most of the marks that were set before it was compared with measurements. Only its levels passed. The figures are HSE06's, mostly for Si, Ge and GaN, and no gate oxide or silicon nitride was checked.", "levels": "Passed in HSE06 and DD-r²SCAN, and missed in the other two. 55 of 57 were found, and missed by 0.13 eV on average (10% of the gap), and by up to 0.67. DD-r²SCAN's missed by 0.13, HISS's by 0.18 and r²SCAN's by 0.28. Differences within a host missed by 0.14 eV, which is 90% of their mean size, though those over 0.2 eV had the right sign in 93% of pairs. The only three in oxides (Ga₂O₃ and ZnO) were all about 0.4 eV too shallow (34 to 71% of their depth). HSE06's gaps of GaN and AlN are 8% too narrow, and the other hybrids' 5 to 16% too wide. Oxides' gaps may be further off.", "relaxation_energies": "Missed. 20 were too large by 0.17 eV on average (53% of the measured mean), as an offset and not a factor, and the other hybrids' were larger still. In GaN about 0.07 eV of that comes from how the measured ones are defined. Changes within a host were good to 28%, and those over 0.1 eV had the right sign in 96% of pairs. Ten phonon energies were 37% too low, largely as they leave out the ions beyond the cell.", "light": "Missed. All 16 energies were too low, by 0.45 eV on average (17%; DD-r²SCAN's missed by 12% and HISS's by 11%) and by up to 1.3 in ZnO, though changes over 0.2 eV within a host all had the right sign. Ten widths in GaN were within 11% on average, but their order was unreliable.", "cross_sections": "Missed badly. 30 of 44 got a value. The 16 that release under three times their relaxation energy were off by a median factor of 10, and by up to 10⁵. The other 14 were off by a median factor of about 6,000, and by up to 10¹⁰ or more, nearly all too low, as were all 7 at attractive centres.", "barriers": "Missed. The cross-sections' own had a value for only 11, which missed by 0.02 eV on average, or as much as their size. Of the 16 classical barriers on the curves, 8 were under 0.1 eV, and the rest were 0.12 to 2.3 eV. So a high barrier or a small cross-section here doesn't show that the real capture is slow."}, "known_error": "A random sample, of 69 levels of 25 defects, was repeated in HSE06 in a cell about twice as large, at one k-point. In gaps over 2 eV the levels moved by 0.3% of the gap on average, the relaxation energies by 1.5% of their mean and the barriers by 5% of theirs. In narrower gaps those were 1.3%, 7% and 27%, the last mostly in a few cases. Cross-sections typically moved under twofold, but at worst by over 10⁵ (in Ge). By the later, fuller set of those repeats, about one in nine distances between the minima, and one in seven Huang–Rhys factors, moved by 10% or more. Searching 26 crossings in all coordinates changed their barriers by about 20% of their mean, and lowered 5 by over 0.1 eV. In a small cell, VASP's HSE06 repeated 172 sums of the two relaxation energies to 0.3% of their mean in the wider gaps, and to 0.5% in the narrower. In one more it ended in another electronic state, and was 55% higher. A barrier that rests on an extended curve is rough. Searching 47 defects again, with three times the random moves, found a state that was over 0.1 eV lower at 5 of their 154 stable charges (3%), all in oxides.", "definitions": "Q is the mass-weighted distance along the straight line from the higher charge's minimum (x = 0) to the lower's (x = 1). A charge's relaxation energy is its energy at the other's structure above its own minimum. Its phonon energy is from the cell's curvature along Q about that minimum, and its Huang–Rhys factor counts the phonons in its relaxation. A barrier on the curves is the least classical energy at which the two states meet, with the carrier at its band's edge. Tunnelling or a crossing off the line can make a real activation energy far lower, and a repulsive centre's field adds to it. Marcus's is (released − λ)²/4λ, for the mean relaxation energy λ, where the two are within twofold. A capture is inverted if it releases more than the final charge's relaxation energy. Light's energies are vertical ones, between the level and that band's edge. They're given where they lie in the gap and both charges keep the carrier on the defect, and don't show that it glows. A width is at half height, for a Gaussian. It takes one vibration along the line for all those in the cell, and so is narrower than they would give wherever soft and stiff ones both take part. A cross-section is for direct capture by many phonons alone, into one final structure, and is the coefficient over √(3kT/m), with the density-of-states mass. It leaves out capture through excited or hydrogen-like states, other vibrations, Auger capture and light, so a real one can be far larger. The carrier is taken to be in its band, though many oxides trap holes by themselves. A host's atom between the sites, with an empty site beside it, has sometimes just swung aside by about 1 Å, with its bonds whole. A small v is a vacancy.", "notes_with_values_in_HSE06_unless_they_name_another_method": ["Some of these results are doubtful; see the notes after them."], "band_gap_eV": {"HSE06": 3.14, "DD-r²SCAN": 3.5, "HISS": 3.68, "r²SCAN": 2.61}, "level_above_valence_band_eV": {"HSE06": 0.58, "DD-r²SCAN": 0.77, "HISS": 0.9, "r²SCAN": 0.24}, "distance_between_the_minima_u½Å": {"HSE06": 1.07, "DD-r²SCAN": 1.13, "HISS": 1.18, "r²SCAN": 0.71}, "longest_move_of_an_atom_Å": {"HSE06": 0.12, "DD-r²SCAN": 0.12, "HISS": 0.12, "r²SCAN": 0.07}, "part_of_each_relaxation_energy_from_ions_beyond_the_cell_eV": 0.09, "states": [{"charge": 1, "net_spin_μB": 1, "structure_in_HSE06": "One Ca lies on a 4-fold site of Si, with 5 C at 2.25 to 2.84 Å.", "relaxation_energy_eV": {"HSE06": 0.38, "DD-r²SCAN": 0.42, "HISS": 0.5, "r²SCAN": 0.24}, "phonon_energy_meV": {"HSE06": 47, "DD-r²SCAN": 47, "HISS": 50, "r²SCAN": 51}, "Huang_Rhys_factor": {"HSE06": 6.9, "DD-r²SCAN": 7.7, "HISS": 9.0, "r²SCAN": 3.7}}, {"charge": 0, "net_spin_μB": 2, "structure_in_HSE06": "One Ca lies on a 4-fold site of Si, with 5 C at 2.23 to 2.90 Å.", "relaxation_is_a_rough_one_from_an_extended_curve_in": "HSE06", "relaxation_energy_eV": {"r²SCAN": 0.2}, "phonon_energy_meV": {"HSE06": 44, "DD-r²SCAN": 46, "HISS": 50, "r²SCAN": 45}, "Huang_Rhys_factor": {"HSE06": 6.2, "DD-r²SCAN": 5.9, "HISS": 8.3, "r²SCAN": 3.2}}], "electron_capture": {"reaction": "Ca_Si(+1) + e⁻ → Ca_Si(0)", "centre": "attractive", "energy_released_eV": {"HSE06": 2.56, "DD-r²SCAN": 2.74, "HISS": 2.79, "r²SCAN": 2.36}, "barrier_rests_on_an_extended_curve_in": "HSE06, DD-r²SCAN and HISS", "barrier_on_the_curves_eV": {"HSE06": "over 2.5", "DD-r²SCAN": "over 2.5", "HISS": "over 2.5", "r²SCAN": "over 2.5"}, "Marcus's_barrier_eV": {"HSE06": "over 2.5", "DD-r²SCAN": "over 2.5", "HISS": "over 2.5", "r²SCAN": "over 2.5"}, "emitted_light_eV": {"DD-r²SCAN": 2.41, "HISS": 2.32, "r²SCAN": 2.16}, "its_width_at_0_K_eV": {"r²SCAN": 0.28}, "absorbed_light_that_frees_the_carrier_eV": {"HSE06": 2.94, "DD-r²SCAN": 3.15, "HISS": 3.28, "r²SCAN": 2.6}, "no_cross_section": "No usable electron–phonon coupling was obtained."}, "hole_capture": {"reaction": "Ca_Si(0) + h⁺ → Ca_Si(+1)", "centre": "neutral", "energy_released_eV": {"HSE06": 0.58, "DD-r²SCAN": 0.77, "HISS": 0.9, "r²SCAN": 0.24}, "barrier_rests_on_an_extended_curve_in": "HSE06, DD-r²SCAN and HISS", "barrier_on_the_curves_eV": {"HSE06": 0.03, "DD-r²SCAN": 0.08, "HISS": 0.08, "r²SCAN": 0.0}, "Marcus's_barrier_eV": {"HSE06": 0.04, "DD-r²SCAN": 0.1, "HISS": 0.09, "r²SCAN": 0.0}, "emitted_light_eV": {"HSE06": 0.2, "DD-r²SCAN": 0.35, "HISS": 0.4}, "absorbed_light_that_frees_the_carrier_eV": {"DD-r²SCAN": 1.09, "HISS": 1.36, "r²SCAN": 0.44}, "no_cross_section": "No usable electron–phonon coupling was obtained."}, "agreement_between_methods": {"the_level_lies": {"in the gap's lower half": "HSE06, DD-r²SCAN, HISS and r²SCAN"}, "the_lower_barrier_on_the_curves_is": {"the hole's": "HSE06, DD-r²SCAN, HISS and r²SCAN"}, "the_electron's_capture_is": {"inverted": "HSE06, DD-r²SCAN, HISS and r²SCAN"}, "the_hole's_capture_is": {"inverted": "HSE06, DD-r²SCAN, HISS and r²SCAN"}, "range_of_λ_among_the_hybrids_as_percent_of_its_mean": 32}, "atoms_in_HSE06": {"orbital_that_takes_the_carrier": "By Löwdin's projections at x = 0.5 and one k-point, which can make like atoms differ, it has 62% on C1 (mostly p), 6% on C7 (mostly p), 5% on Ca1 (mostly d) and 5% on C8 (mostly p), and 5% on the half of the atoms that is furthest from the defect.", "bonds_and_near_distances_that_change_most_Å_from_+1_to_0": ["Si1–C1 1.870 → 1.809", "C5–Ca1 2.840 → 2.898", "Si3–C1 1.856 → 1.808", "C1–Si2 1.854 → 1.808", "Si2–C6 1.870 → 1.895", "Si4–C5 1.970 → 1.946"], "columns": "atom | place at x = 0, in Å from the defect's middle | move to x = 1, in Å | moments at x = 0 and 1, in μB | Bader charges likewise", "nearest_atoms": ["Ca1 | 0.00 0.00 0.00 | 0.00 0.09 0.04 | 0.10 0.19 | 1.40 1.38", "C1 | 0.00 -2.19 -0.54 | 0.00 0.11 0.03 | -0.49 0.06 | -2.31 -2.76", "C2 | 1.90 1.10 -0.53 | 0.02 0.01 -0.01 | 0.50 0.49 | -2.31 -2.33", "C3 | -1.90 1.10 -0.54 | -0.02 0.00 -0.01 | 0.49 0.49 | -2.32 -2.34", "C4 | 0.00 0.01 2.29 | 0.00 0.00 0.03 | 0.02 0.01 | -2.79 -2.80", "C5 | 0.00 0.01 -2.84 | 0.00 0.00 -0.02 | 0.02 0.04 | -2.79 -2.80", "Si1 | -0.01 -1.85 -2.38 | 0.00 0.00 0.07 | -0.04 0.01 | 2.85 2.86", "Si2 | 1.59 -2.72 0.25 | -0.06 0.02 -0.04 | -0.04 0.01 | 2.87 2.88", "Si3 | -1.60 -2.73 0.24 | 0.06 0.02 -0.04 | -0.04 0.01 | 2.87 2.88", "C6 | 1.54 -2.66 2.11 | 0.00 0.00 -0.01 | 0.00 0.00 | -2.86 -2.86", "C7 | 1.55 -4.47 -0.41 | 0.01 -0.01 0.01 | -0.04 0.01 | -2.81 -2.85", "C8 | -1.56 -4.48 -0.41 | -0.01 -0.01 0.01 | -0.05 0.01 | -2.82 -2.86", "Si4 | 0.00 0.01 -4.81 | 0.00 0.00 0.01 | 0.00 0.00 | 2.83 2.83"]}, "curves_in_HSE06": {"columns": "x | Q in u½Å | the cell's energy in eV above its own minimum, of Ca_Si(+1) | of Ca_Si(0). Brackets mark a point that the curve leaves out, as one charge's electrons are changing their state there or before it, and a dash one that wasn't obtained.", "points": ["-3.01 | -3.23 | 2.574 | (3.174)", "-2.17 | -2.33 | 1.388 | (1.869)", "-1.41 | -1.51 | 0.595 | (0.985)", "-0.68 | -0.73 | 0.141 | (0.441)", "0.00 | 0.00 | 0.000 | (0.179)", "0.25 | 0.27 | 0.019 | (0.117)", "0.50 | 0.54 | 0.074 | 0.059", "0.75 | 0.80 | 0.166 | 0.016", "1.00 | 1.07 | 0.290 | 0.000", "1.76 | 1.89 | (0.608) | 0.166", "2.42 | 2.60 | – | 0.611", "3.13 | 3.36 | – | 1.402", "3.88 | 4.16 | – | 2.598"]}, "host_crystal": {"primitive_cell_Å": ["3.0779 0.0000 0.0000", "-1.5390 2.6655 0.0000", "0.0000 0.0000 10.0772"], "supercell_matrix": [[0, 4, 0], [2, -1, -1], [-5, -2, 0]], "nearest_image_Å": 12.3, "means_over_directions_in_r²SCAN": {"optical_permittivity": 6.64, "static_permittivity": 10.0, "mean_longitudinal_optical_phonon_meV": 121}, "masses_of_one_band_and_valley_in_HSE06": {"electron": {"density_of_states": 0.35, "harmonic_mean": 0.34}, "hole": {"density_of_states": 1.6, "harmonic_mean": 0.68}}}, "notes_on_the_results": {"notes_with_values_in_HSE06_unless_they_name_another_method": ["In the search for starts Ca_Si(+1) had another spin within 0.1 eV, so its spin is undecided.", "Ca_Si(+1) has opposed moments, and may be a broken-symmetry stand-in for its true spin state.", "In the search for starts Ca_Si(0) had another spin within 0.1 eV, so its spin is undecided.", "In HSE06, DD-r²SCAN and HISS Ca_Si(0) changes its electronic state on the way to the conduction band, probably as its remaining hole hops to the carrier's atom. Its curve is extended from before that change."]}, "run_times": ["HSE06 relaxation and search for lower electronic states in our DFT code, 3 runs (160 atoms): 27 to 34 s each on one H200.", "HSE06 in our DFT code: both charges' relaxations, the points of both curves, and the searches for lower electronic states (160 atoms): 256 s on one H100.", "HSE06 relaxation of the perfect supercell, and band edges in the primitive cell, in our DFT code (160 atoms): 12 s on one H200.", "HSE06 electron–phonon couplings with the band edges in our DFT code (160 atoms): 104 s on one H200.", "DD-r²SCAN in our DFT code: both charges' relaxations, the points of both curves, and the searches for lower electronic states (160 atoms): 253 s on one H200.", "DD-r²SCAN relaxation of the perfect supercell, and band edges in the primitive cell, in our DFT code (160 atoms): 15 s on one H100.", "HISS in our DFT code: both charges' relaxations, the points of both curves, and the searches for lower electronic states (160 atoms): 270 s on one H200.", "HISS relaxation of the perfect supercell, and band edges in the primitive cell, in our DFT code (160 atoms): 33 s on one H200.", "r²SCAN in our DFT code: both charges' relaxations, the points of both curves, and the searches for lower electronic states (160 atoms): 1,499 s on 32 vCPUs (AMD EPYC).", "r²SCAN relaxation of the perfect supercell, and band edges in the primitive cell, in our DFT code (160 atoms): 17 s on 32 vCPUs (AMD EPYC)."]}